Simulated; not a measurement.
{"formula": "FePdAgAu", "space_group": "P4mm", "property": "electric field gradients and quadrupole couplings", "method": {"name": "r²SCAN", "program": "our DFT code", "known_error": "These runs use our DFT code's usual PAW data, as the ground state did."}, "notes": ["The gradients are for atoms at rest. Vzz is the tensor's principal value of largest size. A coupling is the size of eQVzz/h, for the isotope's tabulated quadrupole moment Q (Stone, IAEA, INDC(NDS)-0833, 2021).", "Spin–orbit coupling is left out, which can move the gradients at and beside Au. In our tests it moved some heavy elements' by next to nothing, and Bi's in Bi₂Se₃ by over half.", "The gradients are those of the magnetic state, whose order, uneven filling of the orbitals or slight distortion can give a site a gradient or an asymmetry that the structure's symmetry forbids. Where it makes a site's atoms differ, the largest is given. An NQR line leaves out the hyperfine field of that order, which would split it.", "The remaining notes are on the crystal's structure and ground state.", "r²SCAN puts the magnetic metals Cr, Fe and Co too low in energy beside many of their compounds, so one that has been made can seem unstable, most of all where that element is among its competing phases.", "r²SCAN can give a metal moments that are too large, or that the real one lacks, and can choose the wrong order."], "caution": "Some of these results are doubtful; see the notes after them.", "structure": {"cell": {"a": 2.824, "c": 7.806}, "sites": [["Fe", "1a", 0, 0, 0], ["Pd", "1b", 0.5, 0.5, 0.2182], ["Ag", "1a", 0, 0, 0.4812], ["Au", "1b", 0.5, 0.5, 0.759]], "relaxed_in": "r²SCAN", "starting_structure": "a calculated one from the Alexandria database"}, "values": {"sites": {"Fe": {"Vzz_1e21_V_per_m2": 5.18, "asymmetry": 0.0}, "Pd": {"Vzz_1e21_V_per_m2": 4.17, "asymmetry": 0.0, "isotope": "105Pd", "quadrupole_coupling_size_MHz": 66.6, "highest_NQR_line_MHz": 20.0}, "Ag": {"Vzz_1e21_V_per_m2": -0.72, "asymmetry": 0.0}, "Au": {"Vzz_1e21_V_per_m2": 4.5, "asymmetry": 0.0, "Vzz_axis": "along c", "isotope": "197Au", "quadrupole_coupling_size_MHz": 59.6, "highest_NQR_line_MHz": 29.8}}}, "ground_state": {"method": "r²SCAN", "program": "our DFT code", "energy_above_hull_meV_per_atom": 60, "magnetic_order": "ferromagnetic"}, "notes_on_the_results": {"notes": ["By Löwdin's projections in our DFT code, Au's d orbitals hold 9.72 electrons, and dxy + dx²−y² − (dxz + dyz)/2 − dz² is 0.00, with z along the axis of Vzz. These counts move charge from anions to cations, so they compare only between sites with like neighbours, and to about 0.03 electron. A positive imbalance makes Vzz more positive, but uneven p orbitals, which aren't counted, often outweigh it.", "The gradient at Pd is what is left of large parts that cancel. In our repeats of gradients over 0.3 × 10²¹ V/m² that passed our other checks, our DFT code's and VASP's sizes differed by over a quarter at 3 of 36 sites of Pd.", "The gradient at Au is less sure than the known error says. Those of linear gold(I) were 11 to 38% too small, and those of square-planar gold(III) up to 1.9 mm/s off, most of all where the measured one is near zero.", "At Fe, Pd and Ag, a coarser mesh of k-points may change the gradient by up to a quarter, or by 0.04 × 10²¹ V/m² where it is small."]}, "run_times": {"this_property": ["Our DFT code, r²SCAN single point with electric field gradients (4 atoms, 15,680 k-points, spin-polarised): 2.0 min on 16 vCPUs (Intel Xeon).", "Our DFT code, r²SCAN single point with electric field gradients on a coarser k-mesh as a check (4 atoms, 6,174 k-points, spin-polarised): 2.9 min on 4 vCPUs (Intel Xeon).", "Our DFT code, r²SCAN single point (4 atoms, 4,624 k-points, spin-polarised): 64 s on 16 vCPUs (AMD EPYC).", "Together these used 61 vCPU-minutes."]}}